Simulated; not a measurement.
{"formula": "BaCaMgF6", "space_group": "P-31c", "property": "band gap", "method": {"name": "HSE06, without phonons or spin–orbit coupling, but for the values that name the coupling", "program": "dft"}, "values": {"band_gap_eV": 8.87, "gap_type": "direct", "valence_top_at": "Γ", "conduction_bottom_at": "Γ", "least_direct_gap_eV": 8.87, "band_gap_with_spin_orbit_eV": 8.86}, "structure": {"cell": {"a": 5.649, "c": 10.852}, "sites": [["Ba", "2b", 0, 0, 0], ["Ca", "2c", "1/3", "2/3", 0.25], ["Mg", "2d", "2/3", "1/3", 0.25], ["F", "12i", 0.0322, 0.3843, 0.6464]], "relaxed_in": "r²SCAN", "starting_structure": "a calculated one from the Alexandria database"}, "ground_state": {"method": "r²SCAN", "program": "dft", "energy_above_hull_meV_per_atom": 76, "band_gap_eV": 7.53, "magnetic_order": "none"}, "notes_on_the_results": {"notes": ["The gap with spin–orbit coupling is HSE06's, less the 0.01 eV that the coupling takes from the gap in r²SCAN on this structure."], "on_the_method": {"known_error": "In our tests on 19 halides to which it gave over 6 eV, HSE06 was 2 eV narrower than the measured gap on average."}}, "run_times": {"this_property": ["HSE06 single point (18 atoms, 32 k-points): 19 s on 16 vCPUs (AMD EPYC).", "r²SCAN+SOC single point with band energies (18 atoms, 48 k-points, with a search for the band edges over many further k-points): 13 s on 16 vCPUs (AMD EPYC).", "Together these used 8.5 vCPU-minutes.", "Of these, the runs added for a study of the band edges with spin–orbit coupling (methods run: r²SCAN+SOC) used 3.5 vCPU-minutes.", "A calculation may also rest on runs that weren't added for it."]}}